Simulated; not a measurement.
{"formula": "CeCuGa3", "space_group": "I4mm", "property": "magnetic ground state among collinear orders", "method": {"name": "r²SCAN", "program": "dft", "known_error": "On compounds of Ce, Yb and the actinides in our tests, it told rightly whether a magnet has a net moment or is an antiferromagnet in 29 of 41, and gave moments to 30 of 43 that have no magnetic order."}, "notes": ["The moments are spins alone, and a site's is that within a sphere whose radius is about 0.4 of its atom's shortest bond.", "r²SCAN leaves the 4f electron of trivalent Ce at the Fermi level, which can make an insulator a metal. A partly filled 4f shell has several states in r²SCAN, and a calculation can end in one that is up to 0.1 eV per atom above the lowest.", "r²SCAN can give a metal moments that are too large, or that the real one lacks, and can choose the wrong order.", "The moment on Ce is the spin alone, without the orbital moment, which opposes the spin and is usually larger."], "caution": "Some of these results are doubtful; see the notes after them.", "values": {"magnetic_order": "antiferromagnetic", "kind_of_order_is_decided_in_this_method": false, "net_moment_μB_per_formula_unit": 0.0, "site_moments_μB": {"Ce": [0.95, -0.95]}, "list_of_orders_from_another_structure_or_filling": [{"order": "the ground state's order (spins opposed in half of the Ce–Ce pairs at 4.24 Å, half at 5.97 Å and all at 5.99 Å)", "energy_meV_per_magnetic_atom": -84}, {"order": "spins opposed in all of the Ce–Ce pairs at 4.24 Å, half at 5.97 Å and none at 5.99 Å", "energy_meV_per_magnetic_atom": -80}, {"order": "spins opposed in none of the Ce–Ce pairs at 4.24 Å, all at 5.97 Å and none at 5.99 Å", "energy_meV_per_magnetic_atom": -7.1}, {"order": "parallel spins", "energy_meV_per_magnetic_atom": 0}]}, "measured": ["The measured magnetic order of its Ce atoms is antiferromagnetic, a longitudinal spin-density wave with k = (0.148, 0.148, 0), at 1.7 K, by neutron diffraction, on a powder (Anand et al., arXiv:2112.05336, 2021).", "A real order can be non-collinear, or repeat over a longer distance than any of the few arrangements that are calculated.", "Measured on CeCuGa3 (tetragonal BaAl4-type, Cu/Ga disordered, I4/mmm): saturation moment per atom 0.28 μB (single crystal, 2 K, SQUID magnetisation)."], "structure": {"cell": {"a": 4.245, "c": 10.329}, "sites": [["Ce", "2a", 0, 0, 0], ["Cu", "2a", 0, 0, 0.3621], ["Ga", "2a", 0, 0, 0.5922], ["Ga", "4b", 0, 0.5, 0.247]], "relaxed_in": "r²SCAN", "starting_structure": "a measured one from the Crystallography Open Database"}, "ground_state": {"method": "r²SCAN", "program": "dft", "energy_above_hull_meV_per_atom": 0}, "notes_on_the_results": {"notes": ["By their coarse meshes of k-points, the list's energies can be several meV off.", "Learned potentials relaxed some other structures of this formula and put them higher, and DFT didn't calculate them, so one may still be lower.", "The magnetic order is undecided, since the lowest states are too close to rank with confidence. One of them has a net moment of 1.0 μB per formula unit, and the values are for another. Spins are opposed in half of the Ce–Ce pairs at 4.24 Å and in half at 5.97 Å. The spins form alternating (101) layers, 3.9 Å apart.", "This is the lowest state found from five collinear starts. The list's distances and energies, per Ce, are from rougher runs with fewer k-points, on the structure to which parallel spins first relaxed. With the two compared states relaxed and with the full k-points, this state lies 1.5 meV per Ce below parallel spins. The list leaves out the state without moments, which lies at +140.", "Parallel spins gain 92 meV per Ce by a distortion that changes the crystal's symmetry, to which an opposed order led, and the comparison allows for that. Much of that gain may come from another filling of the f orbitals, and not from the atoms' moves.", "In its magnetic order, a distortion strains the crystal by up to 0.2% and shifts atoms by up to 0.01 Å, which is averaged out in the structure that is given.", "The list is from before parallel spins gained 92 meV per Ce, so its differences hold much of that gain, and aren't couplings of the spins."]}}